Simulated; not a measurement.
{"formula": "Bi3FeO7", "space_group": "P2_1", "property": "surface energy and band edges", "of": {"face": "(0 0 1)", "terminations": ["O, with O at 0.26 Å and O at 0.35 Å beneath it as cut", "3 O, with O at 0.27 Å, Bi at 0.79 Å and 2 Bi at 1.22 Å beneath it as cut"]}, "method": {"name": "r²SCAN+U (U = 2.5 eV on Fe) on a slab, with HSE06 for the band edges that are marked so", "program": "dft"}, "notes": ["The slab's two sides differ, so its energy and stress are their means, and any pair of numbers is in the order of the terminations.", "With a U, the d or f electrons at a face may have several states, and no other was sought.", "The slab is bare and stoichiometric. A learned potential (PET-OMat) chose its cut and starting positions, from which r²SCAN+U relaxed it, with its middle held.", "The values leave out spin–orbit coupling.", "The remaining notes are on the crystal's structure and ground state.", "In our tests on oxides, the gap in r²SCAN with a U missed measured ones by 0.5 eV on average, and was about as often too wide as too narrow.", "r²SCAN+U can choose the wrong magnetic order, or give one to a crystal that really has none."], "caution": "Some of these results are doubtful; see the notes after them.", "structure": {"cell": {"a": 6.353, "b": 7.566, "c": 6.683, "beta": 107.32}, "sites": [["Bi", "2a", 0.0103, 0, 0.4937], ["Bi", "2a", 0.4432, 0.7396, 0.4327], ["Bi", "2a", 0.4515, 0.4828, 0.9815], ["Fe", "2a", 0.0138, 0.251, 0.0164], ["O", "2a", 0.0528, 0.2887, 0.308], ["O", "2a", 0.0827, 0.6959, 0.3109], ["O", "2a", 0.109, 0.5005, 0.9503], ["O", "2a", 0.3123, 0.8199, 0.0909], ["O", "2a", 0.3424, 0.2084, 0.0365], ["O", "2a", 0.3481, 0.4963, 0.6493], ["O", "2a", 0.4249, 0.01, 0.6942]], "relaxed_in": "r²SCAN+U (U = 2.5 eV on Fe)", "starting_structure": "a calculated one from the Alexandria database", "slab": {"atoms": 88, "thickness_A": 25.5, "surface_cell": {"a": 6.35, "b": 7.57, "gamma": 90.0}}}, "values": {"mean_surface_energy_J_per_m2": null, "ionisation_energy_eV": null, "electron_affinity_eV": null}, "ground_state": {"method": "r²SCAN+U", "program": "dft", "energy_above_hull_meV_per_atom": 63, "magnetic_order": "antiferromagnetic"}, "notes_on_the_results": {"notes": ["Those differ slightly, which adds to the error of any difference between the runs, and can by itself fail a check.", "The slab, or the cell that it's set against, may not have kept the crystal's state of spins and orbitals, since the slab has under a quarter of that cell's gap. So its figures are unreliable, and none is given as a value.", "The cut breaks 6.2 Bi–O (2.08 to 2.27 Å) and 4.2 Fe–O (1.91 to 2.13 Å) bonds per nm², besides 2.1 Bi–O (2.84 Å) contacts, for the two new faces together.", "The remaining notes are on the crystal's structure and ground state.", "The crystal's relaxation began in space group C222_1 with 22 atoms in the primitive cell, and didn't keep that symmetry.", "The pattern of the opposed spins is in doubt, since the order that was lowest in rougher runs seems to lack a change of structure by which the ground state gained."], "on_the_method": {"known_error": "None applies, since it gives no value."}}, "run_times": {"this_property": ["The learned potential PET-OMat, first guess at the structure, which DFT may not use (44 atoms): 9 s on 4 vCPUs (Intel Xeon).", "The learned potential PET-OMat, screening and relaxations of candidate slabs, 4 runs: from 1.7 min (at most 96 atoms, 1 face) to 13 min (at most 200 atoms, 8 faces) on 16 vCPUs, summing to 21 min.", "r²SCAN+U single point, 20 runs (spin-polarised): from 42 s (44 atoms, 9 k-points, cell with vacuum) to 27 min (132 atoms, 12 k-points, cell with vacuum) on 16 vCPUs (AMD EPYC), summing to 2.4 h.", "r²SCAN+U single point, 6 runs (spin-polarised, cell with vacuum): from 8.9 min to 2.3 h (both of those: 132 atoms, 40 k-points) on 32 vCPUs, summing to 3.6 h.", "r²SCAN+U relaxation in a fixed cell, 7 runs (spin-polarised, cell with vacuum): from 1.9 min (44 atoms, 12 k-points, 10 steps) to 16 min (88 atoms, 8 k-points, 15 steps) on 16 vCPUs (AMD EPYC), summing to 50 min.", "r²SCAN+U relaxation in a fixed cell (132 atoms, 18 k-points, spin-polarised, cell with vacuum, 8 steps): 13 min on 32 vCPUs (AMD EPYC).", "r²SCAN+U single point with band energies, 4 runs (spin-polarised): from 18 s (22 atoms, 24 k-points, bands at 1 k-point) to 13 min (132 atoms, 12 k-points, bands at 17 k-points, cell with vacuum) on 16 vCPUs (AMD EPYC), summing to 20 min.", "HSE06 single point with band energies (22 atoms, 24 k-points, bands at 3 k-points, spin-polarised): 1.8 min on 16 vCPUs (AMD EPYC).", "HSE06 single point (44 atoms, 9 k-points, spin-polarised, cell with vacuum): 48 min on 16 vCPUs (AMD EPYC).", "HSE06 single point (88 atoms, 8 k-points, spin-polarised, cell with vacuum): 3.0 h on 32 vCPUs (AMD EPYC).", "HSE06 single point, with its SCF unconverged (88 atoms, 8 k-points, spin-polarised, cell with vacuum): 17 min on 32 vCPUs (AMD EPYC).", "HSE06 single point (88 atoms, 6 k-points, spin-polarised, cell with vacuum): 19 min on 16 vCPUs (AMD EPYC).", "Together these used 309 vCPU-hours.", "These runs were for 6 cuts of its faces together."]}}